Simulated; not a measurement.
{"formula": "La2SnF8", "space_group": "C2/m", "property": "refractive index and optical absorption", "method": {"name": "r²SCAN by independent particles, moved to HSE06's gap, without excitons, local fields, phonons or spin–orbit coupling", "program": "dft", "known_error": "In our tests on 54 crystals with direct gaps over 1.2 eV, it missed the refractive index measured below the gap by 3% on average, while Abbe numbers were about a quarter too high, and absorption near the edge was often only half the measured."}, "notes": ["r²SCAN misplaces the f levels of La, so the transitions from or to them are unreliable.", "The onsets rest on HSE06's gap, which is too narrow in such halides, and leave out excitons, which lower a real edge and so take back part of that error. In our tests on five, that gap lay from 1.5 eV under the measured edge of absorption to 0.3 above it.", "Coordinates of k are in the reciprocal axes of the conventional cell.", "The remaining notes are on the crystal's structure and ground state.", "The gap of a halide in r²SCAN is typically 25 to 35% too narrow, by our tests."], "caution": "Some of these results are doubtful; see the notes after them.", "structure": {"cell": {"a": 14.515, "b": 4.006, "c": 5.841, "beta": 112.19}, "sites": [["La", "4i", 0.3286, 0, 0.3261], ["Sn", "2a", 0, 0, 0], ["F", "4i", 0.0973, 0, 0.4479], ["F", "4i", 0.1754, 0, 0.9542], ["F", "4i", 0.2896, 0, 0.6859], ["F", "4i", 0.4731, 0, 0.2219]], "relaxed_in": "r²SCAN", "starting_structure": "a calculated one from the Alexandria database"}, "values": {"refractive_index_at_long_wavelengths": 1.72, "electronic_permittivity": 2.97, "refractive_index_at_589_nm": 1.75, "refractive_index_at_589_nm_by_polarisation": {"at 49° from a": 1.73, "at 27° from c": 1.75, "along b": 1.75}, "birefringence_at_long_wavelengths": 0.023, "birefringence_at_589_nm": 0.023, "abbe_number": 44, "onset_of_direct_absorption_at_1_per_μm_eV": 5.81, "onset_above_band_gap_eV": 0.21, "onset_of_direct_absorption_at_10_per_μm_eV": 5.83, "direct_absorption_at_589_nm_per_μm": 0, "efficiency_of_an_ideal_solar_cell_0.5_μm_thick_by_direct_absorption_percent": 0.0}, "ground_state": {"method": "r²SCAN", "program": "dft", "energy_above_hull_meV_per_atom": 64, "magnetic_order": "none"}, "notes_on_the_results": {"notes": ["Every transition is moved up by 0.98 eV, which makes the least direct gap 5.81 eV, as in HSE06. The band gap in HSE06 is 5.60 eV, and without phonons nothing is absorbed between the two.", "The transition across r²SCAN's least direct gap, at the zone-boundary point k = (0.5, 0.5, 0), is weak: its Kane energy 2|p|²/m is 0.39 eV, as a mean over polarisations. The first transition at that point whose mean Kane energy is 1 eV or more lies 0.59 eV higher. But absorption is strong just above that gap, so the transition across the least direct gap doesn't describe the edge.", "The polarisations' onsets lie close together: their spread, from where one reaches 1 per μm to where all do, is 0.07 eV.", "Up to 13 eV, the mean ε₂, smoothed by 0.1 eV, has peaks of 3.1 at 6.4 eV, 2.0 at 7.7 eV, 3.0 at 8.8 eV and 4.1 at 12.7 eV.", "Spin–orbit coupling, which is left out, narrows the least direct gap by 0.08 eV, and may move the onsets by as much."]}, "run_times": {"this_property": ["HSE06 single point with band energies (11 atoms, 36 k-points, bands at 4 k-points): 13 s on 16 vCPUs (AMD EPYC).", "r²SCAN single point with independent-particle optics (11 atoms, 135 k-points, 104 bands, k·p interpolation between the k-points): 41 s on 4 vCPUs (AMD EPYC).", "r²SCAN single point with independent-particle optics (11 atoms, 135 k-points, 1 k-point for the optics, 46 empty bands): 18 s on 4 vCPUs (AMD EPYC).", "Together these used 7.4 vCPU-minutes."]}}